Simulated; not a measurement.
{"formula": "K3CdB5O10", "space_group": "P2_1/c", "property": "relaxed structure and ground state", "method": {"name": "r²SCANh", "program": "dft", "in_general": "The crystal is relaxed with density functional theory in a plane-wave PAW code, using r²SCANh, a hybrid of r²SCAN with a tenth of exact exchange, with spin. DFT starts from a learned potential's guess (PET-MAD or PET-OMat) where that lies near the starting structure, and from the starting structure too where the guess goes far. A few collinear magnetic orders are tried wherever a moment survives, and the relaxation keeps the starting symmetry unless such an order lowers it. All this is at 0 K, for perfectly ordered crystals, without zero-point energy, spin–orbit coupling, a Hubbard U or long-range dispersion forces. Here r²SCAN relaxes each crystal first and searches its magnetic orders. r²SCANh then relaxes it again on a coarser k-mesh, and its energy is corrected to the usual mesh by the change that r²SCAN shows between the two. That leaves an error of about 2 meV per atom in an insulator, and up to 20 in a metal. Where both functionals give a crystal no moments and a gap of over 0.15 eV, and r²SCAN shows that the coarser mesh displaces its structure, that is corrected in the same way."}, "structure": {"cell": {"a": 7.55, "b": 18.803, "c": 8.348, "beta": 120.74}, "sites": [["K", "4e", 0.1073, 0.0776, 0.132], ["K", "4e", 0.1339, 0.0638, 0.6954], ["K", "4e", 0.3071, 0.7471, 0.0738], ["Cd", "4e", 0.4102, 0.5892, 0.364], ["B", "4e", 0.0261, 0.186, 0.3456], ["B", "4e", 0.2756, 0.2177, -0.0128], ["B", "4e", 0.3555, 0.5719, 0.9842], ["B", "4e", 0.3765, 0.5651, 0.7013], ["B", "4e", 0.4011, 0.1546, 0.551], ["O", "4e", 0.0711, 0.2415, 0.8826], ["O", "4e", 0.1609, 0.6668, 0.2867], ["O", "4e", 0.1811, 0.1375, 0.4463], ["O", "4e", 0.2746, 0.5465, 0.0819], ["O", "4e", 0.2815, 0.5457, 0.8024], ["O", "4e", 0.3281, 0.5281, 0.546], ["O", "4e", 0.3069, 0.1477, 0.0036], ["O", "4e", 0.4303, 0.232, 0.5652], ["O", "4e", 0.5015, 0.6248, 0.0488], ["O", "4e", 0.5062, 0.6227, 0.7613]], "relaxed_in": "r²SCANh", "starting_structure": "a measured one from the Crystallography Open Database", "before_relaxation": {"space_group": "P2_1/c", "cell": {"a": 7.671, "b": 19.177, "c": 8.287, "beta": 120.98}, "sites": [["K", "4e", 0.1346, 0.0781, 0.1411], ["K", "4e", 0.1557, 0.0655, 0.7015], ["K", "4e", 0.2741, 0.7474, 0.0544], ["Cd", "4e", 0.3726, 0.5973, 0.3479], ["B", "4e", 0.0626, 0.1896, 0.3656], ["B", "4e", 0.309, 0.2165, 0.0004], ["B", "4e", 0.3367, 0.5742, 0.9767], ["B", "4e", 0.3502, 0.5694, 0.6865], ["B", "4e", 0.4313, 0.1584, 0.5632], ["O", "4e", 0.108, 0.2398, 0.8995], ["O", "4e", 0.1278, 0.6717, 0.2573], ["O", "4e", 0.213, 0.1415, 0.4584], ["O", "4e", 0.2631, 0.5475, 0.0768], ["O", "4e", 0.2666, 0.5473, 0.794], ["O", "4e", 0.2968, 0.5353, 0.5273], ["O", "4e", 0.3392, 0.1478, 0.0156], ["O", "4e", 0.4624, 0.2343, 0.5782], ["O", "4e", 0.4744, 0.6282, 0.0375], ["O", "4e", 0.4754, 0.6268, 0.7457]]}}, "values": {"volume_Å3_per_atom": 13.4, "density_g_per_cm3": 2.89, "formation_energy_eV_per_atom": -2.422, "band_gap_eV": 5.41, "least_direct_gap_eV": 5.47, "magnetic_order": "none"}, "measured": ["Measured at an unlisted temperature: a = 7.671 Å, b = 19.177 Å, c = 8.287 Å and β = 120.98° (Yu et al., Journal of Solid State Chemistry, 2011; COD 1563216). The relaxed volume is 2.5% smaller. In the measured cell, the relaxed fractional coordinates put every atom within 0.30 Å of its measured place."], "notes_on_the_results": {"notes": ["Relaxed K₃CdB₅O₁₀: space group P2_1/c, 76 atoms in the primitive cell, 13.40 Å³ per atom, 2.89 g/cm³", "Neighbours: K1 has 8 O (7 at 2.61 to 2.98 and 1 at 3.35 Å) [1 more O at 3.65 Å]. K2 has 7 O at 2.67 to 3.16 Å [1 more O at 3.56 Å]. K3 has 8 O at 2.62 to 3.40 Å [3 more O at 3.73 to 3.84 Å]. Cd has 5 O (4 at 2.14 to 2.23 and 1 at 2.80 Å) [2 more O at 3.08 to 3.11 Å]. B1, B2, B3 and B4 have 3 O at 1.32 to 1.41 Å. B5 has 4 O (1 at 1.46, 2 at 1.47 and 1 at 1.48 Å). O1 has 2 B at 1.40 Å (121° apart) and 2 K at 3.07 and 3.40 Å. O2 has 1 B at 1.32 Å, 1 Cd at 2.20 Å (B–O–Cd 144°) and 3 K (1 at 2.62, 1 at 2.94 and 1 at 2.96 Å). O3, O8, O9 and O10 have 2 B at 1.37 to 1.48 Å (125 to 126° apart) and 2 K at 2.64 to 2.93 Å. O4 and O7 have 1 B at 1.33 Å, 1 Cd at 2.14 to 2.19 Å (B–O–Cd 115 to 130°) and 2 K at 2.61 to 2.77 Å. O5 has 2 B at 1.41 Å (121° apart) and 3 K (1 at 2.69, 1 at 3.16 and 1 at 3.35 Å). O6 has 1 B at 1.35 Å, 2 Cd at 2.23 and 2.80 Å and 3 K (1 at 2.91, 1 at 2.98 and 1 at 3.05 Å). The shortest K–B distance is 2.97 Å, Cd–B 2.99 Å, K–Cd 3.41 Å, K–K 3.51 Å and Cd–Cd 3.89 Å.", "Formation energy: −2.422 eV per atom, from bcc K (space group Im-3m), hcp Cd (space group P6_3/mmc), α-rhombohedral B (space group R-3m) and O₂ molecules.", "Magnetism: no moments.", "r²SCAN had relaxed the crystal to 13.47 Å³ per atom.", "Band gap (r²SCANh): 5.41 eV, indirect, from a point near k = (0.33, 0, −0.4) to Γ. The least direct gap is 5.47 eV, at Γ. On this structure r²SCAN's gap is 4.52 eV, and its least direct gap is 4.58 eV. Here k is in the reciprocal axes of the conventional cell."]}, "run_times": {"this_calculation": ["The learned potential PET-MAD, first guess at the structure, which DFT may not use (76 atoms): 24 s on 4 vCPUs (Intel Xeon).", "r²SCAN single point, 3 runs (76 atoms): from 30 s to 32 s (both of those: 48 k-points) on 16 vCPUs (AMD EPYC), summing to 94 s.", "r²SCAN single point (76 atoms, 4 k-points): 18 s on 4 vCPUs (AMD EPYC).", "r²SCAN relaxation (76 atoms, 10 k-points, 10 steps): 77 s on 16 vCPUs (Intel Xeon).", "r²SCANh relaxation (76 atoms, 4 k-points, 5 steps): 83 s on 32 vCPUs (AMD EPYC).", "r²SCAN single point with band energies, 2 runs (76 atoms, 10 k-points): 17 s (bands at 15 k-points) and 33 s (bands at 43 k-points) on 16 vCPUs (AMD EPYC).", "r²SCANh single point with band energies (76 atoms, 6 k-points, bands at 1 k-point): 55 s on 32 vCPUs (AMD EPYC).", "Together these used 2.3 vCPU-hours."]}}